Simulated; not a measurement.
{"formula": "Li2Si2O5", "space_group": "Ccc2", "property": "electric field gradients and quadrupole couplings", "method": {"name": "r²SCAN", "program": "dft", "known_error": "In our tests on 74 crystals, 83 quadrupole couplings of various elements lay typically 10% from the measured ones, and within 25% four times in five, though small ones can be far off."}, "notes": ["The gradients are for atoms at rest. Vzz is the tensor's principal value of largest size. A coupling is the size of eQVzz/h, for the isotope's tabulated quadrupole moment Q (Stone, IAEA, INDC(NDS)-0833, 2021). A site's number counts its element's sites in the structure's order.", "The remaining notes are on the crystal's structure and ground state.", "The gap in r²SCAN is typically 20 to 30% too narrow, by our tests."], "structure": {"cell": {"a": 5.805, "b": 14.633, "c": 4.779}, "sites": [["Li", "8d", 0.1518, 0.0572, 0], ["Si", "8d", 0.1557, 0.3521, 0.5021], ["O", "4c", 0.25, 0.25, 0.5604], ["O", "8d", 0.0942, 0.3626, 0.1664], ["O", "8d", 0.169, 0.0713, 0.5972]], "relaxed_in": "r²SCAN", "starting_structure": "a measured one from the Crystallography Open Database"}, "values": {"sites": {"Li": {"Vzz_1e21_V_per_m2": 0.105, "asymmetry": 0.27, "Vzz_axis": "at 75° to its shortest bond (to O)", "isotope": "7Li", "quadrupole_coupling_size_MHz": 0.101, "highest_NQR_line_MHz": 0.051}, "Si": {"Vzz_1e21_V_per_m2": -3.69, "asymmetry": 0.26}, "O1": {"Vzz_1e21_V_per_m2": 9.48, "asymmetry": 0.12, "isotope": "17O", "quadrupole_coupling_size_MHz": 5.87, "highest_NQR_line_MHz": 1.75}, "O2": {"Vzz_1e21_V_per_m2": 7.82, "asymmetry": 0.63, "isotope": "17O", "quadrupole_coupling_size_MHz": 4.84, "highest_NQR_line_MHz": 1.36}, "O3": {"Vzz_1e21_V_per_m2": 4.33, "asymmetry": 0.16, "isotope": "17O", "quadrupole_coupling_size_MHz": 2.68, "highest_NQR_line_MHz": 0.8}}}, "ground_state": {"method": "r²SCAN", "program": "dft", "energy_above_hull_meV_per_atom": 0, "magnetic_order": "none"}, "run_times": {"this_property": ["r²SCAN single point with electric field gradients (18 atoms, 200 k-points): 14 s on 4 vCPUs (AMD EPYC)."]}}